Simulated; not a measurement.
{"property": "hyperfine couplings of a paramagnetic defect, as ESR and ENDOR would see them", "host": "cubic BN", "formula": "BN", "defect": "Mg on a site of B", "symbol": "Mg_B", "charge": 1, "spin_S": "1", "method": "Every coupling is calculated by DFT, and not measured, in the plane-wave PAW program VASP 6.6.1 (a patched build), with the tensors as in Szász, Hornos, Marsman and Gali (Phys. Rev. B 88, 075202). Each is under its method's name: the screened hybrid HSE06; DD-PBE0, an unscreened hybrid with a share of 1/ε∞ = 0.224 of exact exchange (with ε∞ from r²SCAN in our DFT code); the meta-GGA r²SCAN; or the GGA PBEsol. With less exact exchange a trapped carrier tends to spread further. The cell has 216 sites, on r²SCAN's lattice from our DFT code, with the Γ point alone, a cutoff of 405 eV and the PAW files B, Mg_pv and N. The starting structure and the spin came from an earlier search over sites, shapes and spins, in r²SCAN and HSE06 in our DFT code. HSE06 relaxed it at that spin, aiming at forces under 0.05 eV/Å. Each method was then made self-consistent at that one structure and spin, from HSE06's orbitals. The contact term includes VASP's perturbative term for the core's polarisation at B and N, which VASP finds with a GGA's potential in every method. It leaves out the frozen core's polarisation at Mg. The calculation is scalar-relativistic, with no spin–orbit coupling, and so has no g shift and no orbital term. It has no vibrations either. Nuclear spins, moments and abundances are from EasySpin's table, after Stone (IAEA INDC(NDS)-0658 and 0650).", "lab_check": "For nuclei other than transition-metal guests' own, the method passed its check against 73 measured couplings of 45 centres: HSE06's median error in a coupling's size was 7%, with 65 within 30%. DD-PBE0's was 7%, r²SCAN's 10% and PBEsol's 19%. HSE06's median error in 16 measured quadrupole couplings' sizes was 8%, and 58 of 71 centres had the point group of their source's model. Signs weren't checked, and many of the measured values were read from abstracts or from others' tables. Another 8 measured centres have no finished calculation.", "known_error": "In tests in HSE06 on a few centres, the largest coupling of the atom with the most spin changed by up to 7% in a cell twice as large (5 centres, in SiC, AlN, Si₃N₄ and HfO₂), by up to 3% with a higher cutoff and finer grids (9 centres), and by under 1% when relaxed further (10). In the first two of those tests, weaker couplings changed by up to 11% and 6%. All of those were at the Γ point. For five more centres in smaller cells of InGaZnO₄, In₂O₃ and ZnO, three of them at a mean-value point, the higher cutoff and finer grids changed none by over 4%. In narrower gaps the spin reaches further, and the errors are larger: for Se⁺ in Si, in PBEsol, 512 sites on a mesh changed the nearest Si's coupling by about 20%, and a weaker one by over a factor of two. Each PAW file was tested on a few small radicals or free ions, against all-electron X2C in PySCF in the same functional, with the coupling's operator by our own code. Each isotope below has VASP's error in a for the worst test with s-like spin, and for the worst with pure p or d spin, whose a comes from polarisation alone, where there was such a test. Those errors are percentages of the all-electron HSE06 value, and a positive one lies on the side away from zero. With p or d spin, much of r²SCAN's and PBEsol's difference from HSE06 in a is this error in the core's treatment, so b and the atoms' spins compare the functionals more fairly. The field gradients weren't tested in that way. Quadrupole couplings of B, Zn, Ga, Ge and In may be somewhat off. Searching 61 defects again, with three times the random moves, found a lower state at 7 of their 183 stable charges (4%).", "definitions": "Couplings are for H = S·A·I, with the state's whole spin S, and include the sign of the isotope's magnetic moment. The isotropic part a is the contact term. The axial part b is half of the dipolar principal value of largest size, so an axial tensor has a + 2b along its axis and a − b across it. At g = 2, 28.0 MHz splits a line by 1 mT. Vzz is the electric field gradient's principal value of largest size, and η is |Vxx − Vyy|/|Vzz|. In the methods other than HSE06, b and Vzz are from the principal values whose axes lie nearest to HSE06's. An atom's spin is the net spin, in electrons, of all the space that is nearer to it than to any other atom, so a vacancy's is shared among its neighbours. The parts by angular momentum are those within its PAW sphere, which misses much of a diffuse orbital and can take in some of a neighbour's. Places are in Å from the defect's middle. They and the axes are in the Cartesian frame of the primitive cell below. A small v is a vacancy.", "notes": ["In HSE06 14% of the net spin lies on the half of the cell's atoms that are furthest from the defect and from its main spins, so its couplings probably depend on the cell's size."], "structure_in_HSE06": {"in_words": "One Mg lies on a 4-fold site of B, with 4 N at 1.82 to 1.85 Å.", "atoms_as_element_x_y_z_spin": ["Mg 0.00 0.00 0.00 0.04", "N -1.05 -1.05 1.05 0.01", "N 1.07 1.07 1.07 0.30", "N 1.07 -1.07 -1.07 0.30", "N -1.07 1.07 -1.07 0.30"]}, "spin_on_all_atoms_by_element": {"HSE06": {"B": -0.04, "Mg": 0.04, "N": 2.0}, "DD-PBE0": {"B": -0.03, "Mg": 0.04, "N": 1.99}, "r²SCAN": {"B": -0.04, "Mg": 0.04, "N": 2.01}, "PBEsol": {"B": 0.09, "Mg": 0.04, "N": 1.88}}, "isotopes": {"²⁵Mg": {"I": "5/2", "γ/2π_MHz/T": -2.608, "Q_barn": 0.199, "natural_abundance_percent": 10.0, "tests_on_radicals": {"with s-like spin": {"all_electron_a_in_HSE06_MHz": -177, "VASP's_error_percent": {"HSE06": 0, "r²SCAN": -6, "PBEsol": 0}}, "VASP's_error_in_b_in_HSE06_percent": 1}}, "¹⁴N": {"I": "1", "γ/2π_MHz/T": 3.078, "Q_barn": 0.02044, "natural_abundance_percent": 99.632, "tests_on_radicals": {"with s-like spin": {"all_electron_a_in_HSE06_MHz": 127, "VASP's_error_percent": {"HSE06": 2, "r²SCAN": 13, "PBEsol": 5}}, "with pure p spin": {"all_electron_a_in_HSE06_MHz": 26.2, "VASP's_error_percent": {"HSE06": 6, "r²SCAN": 67, "PBEsol": 22}}, "VASP's_error_in_b_in_HSE06_percent": 3}}, "¹¹B": {"I": "3/2", "γ/2π_MHz/T": 13.663, "Q_barn": 0.04059, "natural_abundance_percent": 80.1, "tests_on_radicals": {"with s-like spin": {"all_electron_a_in_HSE06_MHz": 375, "VASP's_error_percent": {"HSE06": 1, "r²SCAN": 2, "PBEsol": 4}}, "with pure p spin": {"all_electron_a_in_HSE06_MHz": -22.0, "VASP's_error_percent": {"HSE06": 99, "r²SCAN": -81, "PBEsol": 5}}, "VASP's_error_in_b_in_HSE06_percent": 2}}}, "about_the_shells": "No symmetry was imposed on the runs. The approximate point group has those of the crystal's operations that keep the nearby atoms within 0.07 Å (0.2 Å in a flexible network, if its bonds match), and the main spins and their couplings within 15%, in HSE06 or on a mesh if one was run. Spins and tensors are averaged over it, since the supercell and its k-point often have less symmetry than the defect. Where they split like nuclei by more than that, the group found is too low. A shell is the nuclei of one element that lie about as far from the defect's middle and whose principal values match within about 5% of the largest, by symmetry or by chance. Its values are their mean, and its place, neighbours and axis are those of one of them. Only the defect's own atoms, those with the most spin and the most strongly coupled are given, and none that lies nearly as close to the defect's image in the next cell. The values are for one frozen structure, whose spin can be gathered on fewer atoms than ESR finds. A real centre that hops or tunnels between like distortions shows their average, and one on another of the host's sites may differ.", "approximate_point_group": "C3v", "shells": [{"nucleus": "²⁵Mg", "count": 1, "role": "the defect's own", "place_Å": "0.00 0.00 0.00", "from_the_nearest_atom_with_the_most_spin_Å": 1.85, "neighbours": "4 N at 1.82 to 1.85 Å", "spin_on_each_atom": {"HSE06": 0.043, "DD-PBE0": 0.043, "r²SCAN": 0.035, "PBEsol": 0.036}, "spin_in_its_sphere_in_HSE06": {"s": -0.009, "p": 0.029, "d": 0.019}, "isotropic_a_MHz": {"HSE06": 11.0, "DD-PBE0": 10.3, "r²SCAN": 4.96, "PBEsol": 3.12}, "axial_b_MHz": {"HSE06": 1.67, "DD-PBE0": 1.62, "r²SCAN": 1.17, "PBEsol": 1.03}, "principal_values_in_HSE06_MHz": [14.4, 9.36, 9.36], "axis_of_b_in_HSE06": "0.58 0.58 -0.58", "quadrupole_coupling_eQVzz/h_MHz": {"HSE06": -14.5, "DD-PBE0": -14.2, "r²SCAN": -10.7, "PBEsol": -9.63}, "η_in_HSE06": 0.0}, {"nucleus": "¹⁴N", "count": 3, "role": "the one with the most spin in HSE06", "place_Å": "1.07 -1.07 -1.07", "neighbours": "3 B at 1.51 to 1.53 Å and 1 Mg at 1.85 Å", "spin_on_each_atom": {"HSE06": 0.298, "DD-PBE0": 0.29, "r²SCAN": 0.222, "PBEsol": 0.19}, "spin_in_its_sphere_in_HSE06": {"s": 0.009, "p": 0.228}, "isotropic_a_MHz": {"HSE06": 6.19, "DD-PBE0": 5.76, "r²SCAN": 6.71, "PBEsol": 2.48}, "core's_part_of_a_in_HSE06_MHz": -8.69, "axial_b_MHz": {"HSE06": 8.42, "DD-PBE0": 8.17, "r²SCAN": 6.08, "PBEsol": 5.04}, "principal_values_in_HSE06_MHz": [23.0, -2.55, -1.91], "axis_of_b_in_HSE06": "-0.55 0.64 0.55", "quadrupole_coupling_eQVzz/h_MHz": {"HSE06": -0.53, "DD-PBE0": -0.58, "r²SCAN": -1.38, "PBEsol": -1.53}, "η_in_HSE06": 0.23}, {"nucleus": "¹¹B", "count": 6, "place_Å": "0.00 1.83 1.85", "from_the_nearest_atom_with_the_most_spin_Å": 1.53, "neighbours": "4 N at 1.53 to 1.57 Å", "spin_on_each_atom": {"HSE06": -0.002, "DD-PBE0": -0.001, "r²SCAN": -0.001, "PBEsol": 0.003}, "spin_in_its_sphere_in_HSE06": {"s": -0.003, "p": -0.003}, "isotropic_a_MHz": {"HSE06": -7.11, "DD-PBE0": -6.83, "r²SCAN": -6.38, "PBEsol": -3.55}, "core's_part_of_a_in_HSE06_MHz": 0.14, "axial_b_MHz": {"HSE06": 0.75, "DD-PBE0": 0.73, "r²SCAN": 0.56, "PBEsol": 0.49}, "principal_values_in_HSE06_MHz": [-8.42, -7.3, -5.61], "axis_of_b_in_HSE06": "-0.42 0.61 0.68", "quadrupole_coupling_eQVzz/h_MHz": {"HSE06": -0.3, "DD-PBE0": -0.3, "r²SCAN": -0.33, "PBEsol": -0.31}, "η_in_HSE06": 0.74}, {"nucleus": "¹¹B", "count": 3, "place_Å": "1.84 1.84 0.02", "from_the_nearest_atom_with_the_most_spin_Å": 1.51, "neighbours": "4 N at 1.51 to 1.58 Å", "spin_on_each_atom": {"HSE06": -0.005, "DD-PBE0": -0.004, "r²SCAN": -0.003, "PBEsol": 0.001}, "spin_in_its_sphere_in_HSE06": {"s": -0.003, "p": -0.006}, "isotropic_a_MHz": {"HSE06": -6.93, "DD-PBE0": -6.66, "r²SCAN": -6.27, "PBEsol": -3.46}, "core's_part_of_a_in_HSE06_MHz": 0.4, "axial_b_MHz": {"HSE06": 0.52, "DD-PBE0": 0.51, "r²SCAN": 0.36, "PBEsol": 0.33}, "principal_values_in_HSE06_MHz": [-7.94, -6.96, -5.88], "quadrupole_coupling_eQVzz/h_MHz": {"HSE06": -0.29, "DD-PBE0": -0.29, "r²SCAN": -0.35, "PBEsol": -0.35}, "η_in_HSE06": 0.33}, {"nucleus": "¹⁴N", "count": 6, "place_Å": "0.91 2.74 2.74", "from_the_nearest_atom_with_the_most_spin_Å": 2.37, "neighbours": "4 B at 1.55 to 1.57 Å", "spin_on_each_atom": {"HSE06": 0.058, "DD-PBE0": 0.057, "r²SCAN": 0.051, "PBEsol": 0.046}, "spin_in_its_sphere_in_HSE06": {"s": 0.002, "p": 0.048}, "isotropic_a_MHz": {"HSE06": 1.82, "DD-PBE0": 1.74, "r²SCAN": 2.25, "PBEsol": 1.07}, "core's_part_of_a_in_HSE06_MHz": -1.84, "axial_b_MHz": {"HSE06": 1.81, "DD-PBE0": 1.79, "r²SCAN": 1.52, "PBEsol": 1.3}, "principal_values_in_HSE06_MHz": [5.44, 0.09, -0.08], "axis_of_b_in_HSE06": "0.31 0.64 0.71", "quadrupole_coupling_eQVzz/h_MHz": {"HSE06": 0.39, "DD-PBE0": 0.38, "r²SCAN": 0.25, "PBEsol": 0.21}, "η_in_HSE06": 0.06}, {"nucleus": "¹⁴N", "count": 3, "place_Å": "2.74 -0.91 -2.74", "from_the_nearest_atom_with_the_most_spin_Å": 2.37, "neighbours": "4 B at 1.55 to 1.57 Å", "spin_on_each_atom": {"HSE06": 0.047, "DD-PBE0": 0.047, "r²SCAN": 0.042, "PBEsol": 0.038}, "spin_in_its_sphere_in_HSE06": {"s": 0.002, "p": 0.039}, "isotropic_a_MHz": {"HSE06": 1.51, "DD-PBE0": 1.45, "r²SCAN": 1.84, "PBEsol": 0.91}, "core's_part_of_a_in_HSE06_MHz": -1.5, "axial_b_MHz": {"HSE06": 1.5, "DD-PBE0": 1.48, "r²SCAN": 1.24, "PBEsol": 1.07}, "principal_values_in_HSE06_MHz": [4.51, 0.04, -0.01], "axis_of_b_in_HSE06": "0.63 -0.44 -0.63", "quadrupole_coupling_eQVzz/h_MHz": {"HSE06": 0.4, "DD-PBE0": 0.39, "r²SCAN": 0.32, "PBEsol": 0.29}, "η_in_HSE06": 0.54}, {"nucleus": "¹¹B", "count": 3, "place_Å": "1.81 -3.63 -1.81", "from_the_nearest_atom_with_the_most_spin_Å": 2.77, "neighbours": "4 N at 1.56 to 1.57 Å", "spin_on_each_atom": {"HSE06": -0.003, "DD-PBE0": -0.003, "r²SCAN": -0.003, "PBEsol": -0.001}, "spin_in_its_sphere_in_HSE06": {"s": -0.001, "p": -0.003}, "isotropic_a_MHz": {"HSE06": -2.28, "DD-PBE0": -2.23, "r²SCAN": -2.65, "PBEsol": -1.49}, "core's_part_of_a_in_HSE06_MHz": 0.18, "axial_b_MHz": {"HSE06": 0.24, "DD-PBE0": 0.24, "r²SCAN": 0.2, "PBEsol": 0.17}, "principal_values_in_HSE06_MHz": [-2.67, -2.36, -1.79], "axis_of_b_in_HSE06": "-0.26 0.93 0.26", "quadrupole_coupling_eQVzz/h_MHz": {"HSE06": -0.11, "DD-PBE0": -0.11, "r²SCAN": -0.08, "PBEsol": -0.07}}, {"nucleus": "¹¹B", "count": 6, "place_Å": "3.62 -1.82 -1.81", "from_the_nearest_atom_with_the_most_spin_Å": 2.76, "neighbours": "4 N at 1.55 to 1.57 Å", "spin_on_each_atom": {"HSE06": -0.003, "DD-PBE0": -0.003, "r²SCAN": -0.002, "PBEsol": -0.001}, "spin_in_its_sphere_in_HSE06": {"s": -0.001, "p": -0.002}, "isotropic_a_MHz": {"HSE06": -2.07, "DD-PBE0": -2.02, "r²SCAN": -2.44, "PBEsol": -1.37}, "core's_part_of_a_in_HSE06_MHz": 0.18, "axial_b_MHz": {"HSE06": 0.23, "DD-PBE0": 0.22, "r²SCAN": 0.18, "PBEsol": 0.17}, "principal_values_in_HSE06_MHz": [-2.4, -2.19, -1.61], "axis_of_b_in_HSE06": "0.90 -0.29 -0.31", "quadrupole_coupling_eQVzz/h_MHz": {"HSE06": -0.12, "DD-PBE0": -0.11, "r²SCAN": -0.08, "PBEsol": -0.07}}], "zero_field_splitting": {"about": "It's for H = D(Sz² − S(S+1)/3) + E(Sx² − Sy²), and has only the electrons' magnetic dipole interaction, in one spin-polarised determinant. That leaves out spin–orbit coupling, which matters beside heavier atoms, or where two spins share one atom or a diatomic. It isn't corrected for spin contamination, which can change it by tens of per cent. A D or an E under about 150 MHz can be wholly the supercell's, and where E is near D/3, D's sign means little. Unless symmetry makes it zero, a small E beside a large D is rough, and is given only as a bound. It missed its check against 8 measured centres in diamond, SiC and h-BN: HSE06's median error in D's size was 42%, with 6 too large, and PBEsol's was 23%.", "D_MHz": {"HSE06": 1631, "DD-PBE0": 1573, "r²SCAN": 1300, "PBEsol": 1037}, "size_of_E_MHz": {"HSE06": 0, "DD-PBE0": 0, "r²SCAN": 0, "PBEsol": 0}, "axis_in_HSE06": "0.58 0.58 -0.58"}, "agreement_between_methods": {"about": "Each is against HSE06. The overlap is 1 − Σ|s − s′|/Σ(|s| + |s′|) over all atoms, and is 1 where their spins are the same. The counts and the mean are over the shells above that have a principal value of 5 MHz or more in HSE06, and the mean is of the changes' sizes, in the principal value whose axis lies nearest to that of HSE06's largest. DD-PBE0 has nearly HSE06's share of exact exchange in this host, so their agreement is little test.", "DD-PBE0": {"overlap_of_the_atoms'_spins": 0.99, "shells_with_the_same_sign_of_a": "5 of 5", "same_strongest_shell": true, "mean_change_in_the_largest_principal_value_percent": 4}, "r²SCAN": {"overlap_of_the_atoms'_spins": 0.86, "shells_with_the_same_sign_of_a": "5 of 5", "same_strongest_shell": true, "mean_change_in_the_largest_principal_value_percent": 19}, "PBEsol": {"overlap_of_the_atoms'_spins": 0.79, "shells_with_the_same_sign_of_a": "5 of 5", "same_strongest_shell": true, "mean_change_in_the_largest_principal_value_percent": 47}}, "host_crystal": {"space_group": "F-43m", "primitive_cell_Å": ["1.8049 -1.8049 0.0000", "-1.8049 0.0000 -1.8049", "1.8049 1.8049 0.0000"], "supercell_matrix": [[-3, 0, 3], [-3, 0, -3], [-3, -6, -3]], "nearest_image_Å": 10.8}, "run_times": ["a rough start in PBEsol or PBEsol+U, an HSE06 relaxation, and the couplings in HSE06 and then in the three other methods, in VASP (216 atoms): 2,077 s on 16 vCPUs (AMD EPYC)."]}